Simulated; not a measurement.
{"formula": "Na3MnRh2S6", "space_group": "C2/m", "property": "magnetic ground state among collinear orders", "method": {"name": "r²SCAN", "program": "dft", "known_error": "On insulators without a U in our tests, it told rightly whether a magnet has a net moment or is an antiferromagnet in 124 of 135, missed measured ordered moments by 0.4 μB on average, and gave an order to 9 of 22 that really have none. Its competing phases and elements may have used any of our builds. Put on one zero, their energies agreed within 0.13 meV per atom in nine of ten, but about one magnetic run in fifty ended in another state."}, "notes": ["The moments are spins alone, and a site's is that within a sphere whose radius is about 0.4 of its atom's shortest bond.", "A label such as S1 counts that element's sites, in the structure's order."], "caution": "Some of these results are doubtful; see the notes after them.", "values": {"magnetic_order": "antiferromagnetic", "kind_of_order_is_decided_in_this_method": true, "net_moment_μB_per_formula_unit": 0.0, "site_moments_μB": {"Mn": [3.74, -3.74], "S1": [0.05, -0.05], "S2": [0.04, -0.04]}, "list_of_orders": [{"order": "the ground state's order (spins opposed in none of the Mn–Mn pairs at 6.21 Å and all at 6.74 Å)", "energy_meV_per_magnetic_atom": -1.1}, {"order": "spins opposed in half of the Mn–Mn pairs at 6.21 Å and none at 6.74 Å", "energy_meV_per_magnetic_atom": -1.0}, {"order": "parallel spins", "energy_meV_per_magnetic_atom": 0}, {"order": "spins opposed in half of the Mn–Mn pairs at 6.21 Å and all at 6.74 Å", "energy_meV_per_magnetic_atom": 0.4}, {"order": "spins opposed in all of the Mn–Mn pairs at 6.21 Å and all at 6.74 Å", "energy_meV_per_magnetic_atom": 1.1}]}, "structure": {"cell": {"a": 6.285, "b": 10.718, "c": 6.735, "beta": 108.7}, "sites": [["Na", "2a", 0, 0, 0], ["Na", "4g", 0, 0.3347, 0], ["Mn", "2d", 0, 0.5, 0.5], ["Rh", "4h", 0, 0.1666, 0.5], ["S", "4i", 0.2177, 0, 0.7056], ["S", "8j", 0.236, 0.3326, 0.6916]], "relaxed_in": "r²SCAN", "starting_structure": "a calculated one from the Alexandria database"}, "ground_state": {"method": "r²SCAN", "program": "dft", "energy_above_hull_meV_per_atom": 27}, "notes_on_the_results": {"notes": ["By their coarse meshes of k-points, the list's energies can be several meV off.", "Spins are parallel out to 6.28 Å, and opposed in all of the Mn–Mn pairs at 6.74 Å and in all at 7.60 Å. The spins form alternating (001) layers, 6.4 Å apart. With its spins parallel, the net moment is 4.00 μB per formula unit, which counts the spin outside the spheres too.", "This is the lowest state found from six collinear starts. The list's distances and energies, per Mn, are from rougher runs with fewer k-points, on the structure relaxed from parallel spins. With the full k-points, and relaxed only where that promised a gain, this state lies 1.1 meV per Mn below parallel spins. Relaxing this order promised next to no gain, so its structure is the one to which the parallel start relaxed. The list leaves out further states, from +2.8 up.", "Calculated moments can open a gap as narrow as this crystal's in one that is really a metal, as r²SCAN's do in TaSe₂, though a real gap may also be wider."]}}